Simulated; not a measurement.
{"conductor": "Rh (fcc)", "grain_boundary": "asymmetric 25.9° tilt boundary about [111], (-9 16 -7)/(-1 1 0)", "series": ["Asymmetric tilt boundaries about [111] in Rh (fcc)", "The asymmetric 25.9° tilt boundary about [111], (-9 16 -7)/(-1 1 0) in cubic conductors"], "method_of_the_energies": "Plane-wave PAW DFT in our DFT code, at 0 K, without vibrations or spin–orbit coupling. The periodic cell has 315 atoms, and two boundaries about 16 Å apart, which an inversion makes alike. r²SCAN relaxed its atoms (to 0.015 eV/Å, on a coarser mesh, and without the program's test for saddles) and its third vector. The energies are single points on a mesh of 14 k-points in the whole zone, in a single layer along the normal, with a Gaussian smearing of 0.15 eV extrapolated to none, and with the search for lower electronic states on. Those in PBEsol and RPBE are on r²SCAN's structures, scaled evenly to each method's own bulk volume. The plane waves fade out smoothly around 450 eV in r²SCAN, 450 eV in PBEsol and 450 eV in RPBE. The boundary's energy is the excess over the perfect crystal, strained as each grain is, on the same k-points in the plane, so that much of their error cancels.", "method_of_the_resistance": "Landauer transmission at zero bias between two semi-infinite perfect crystals, from plane-wave PAW DFT in our DFT code, in r²SCAN, PBEsol and LAK (the meta-GGA of Lebeda, Aschebrock and Kümmel), all on one structure. The junction's potential comes from a slab of 467 atoms, with about 15 Å or more of each crystal, k-points that span 38 Å or more, a Gaussian smearing of 0.1 eV and no search for lower electronic states. Each crystal's potential comes from a bulk run of its own. The plane waves fade out smoothly around 450 eV in r²SCAN, 360 eV in PBEsol and 570 eV in LAK. The conductance per area, G, is averaged over the electrons' energies at 300 K, with the atoms at rest, and is summed over 44 inequivalent k-points in r²SCAN, on a fixed mesh of 14×6. With G₁ and G₂ the perfect crystals' ballistic conductances, the specific resistance is 1/G − (1/G₁ + 1/G₂)/2, a formula that takes the arriving electrons' directions to be randomised. 1 fΩ m² is 10⁻¹⁵ Ω m². The junction is one boundary of the periodic cell, cut midway to the next on each side, and not relaxed again. The program's second, refined self-consistent run was left out.", "structure_found_by": "Learned potentials only proposed the structures. 2 independent searches, and one more from their best, made 1,548 trials on the learned NEP89 and PET-MAD-XS, many with annealing, that varied the grains' slide and the boundary's number of atoms. The learned PET-MAD ranked the best. r²SCAN relaxed 5 candidates, and this is the lowest that ended soundly, as the relaxation's mesh ranked them. No larger repeat was tried, and the search kept the boundary to a layer about 10 Å thick.", "tests": "These tests began from our usual meshes, which have a single layer of k-points along the normal. We tested one randomly drawn high-angle boundary in each of nine conductors, in r²SCAN. Grains about 1.7 times as thick changed the energy by at most 3%. Outside MoSi2, they changed the resistance by 4% in Cu and by under 2% in the rest. In six, 18 Å of each crystal in place of 11, and a finer sum over k-points, each changed the resistance by under 1%. MoSi2's changed by 7% with a longer slab and by 2% with a finer sum. Searches twice as long, from other seeds, changed the energy by at most 1.9% for eight boundaries in elemental metals and eight in compounds, but two of their resistances by 5 and 9%. For one boundary each in CoAl, RhAl, IrAl, NiSi and NiSi2, 22 Å of each crystal in place of 15 changed the resistance by at most 0.4%, though a crystal's potential had strayed by up to 0.5 eV. On 15 ordered grain boundaries in 11 conductors, 25 Å of each crystal in the slab changed the resistance by at most 0.5%. As a second code, SIESTA with TBtrans repeated 21 of our smaller general boundaries and faults in PBEsol, on the same structures and by the same formula. Of those, 9 had guests, and all were drawn at random. Our DFT code's whole resistance differed from SIESTA's by a median 0.9%, and by at most 19%.", "lab_check": "This method missed its lab check. As a share of what measured polycrystals show for each boundary crossed, which is itself uncertain by up to twofold, the median resistance of three to five clean general boundaries was about 110% in Al, 30% in Cu and 30% in Ni. Against less certain measurements it was about 110% in Ag, 50% in Au and 90% in Mo. In Zn the search gave too few boundaries to compare. Earlier studies by this method missed too, as real boundaries in bulk metals resisted more than the calculated ones. These energies haven't been compared with measurements.", "geometry": {"chosen": "As one of a series of tilts about [111], with unlike planes on the two sides.", "lower grain": {"plane": "(-9 16 -7)", "along_x": "[-1 -1 -1]"}, "upper grain": {"plane": "(-1 1 0)", "along_x": "[-1 -1 -1]"}, "disorientation_deg": 25.9, "that_smallest_equivalent_rotation's_axis_from_the_boundary's_normal_deg": 90, "within_Brandon's_limit_of": "Σ13, at 1.9° from it", "largest_strain_of_either_grain_in_the_plane_percent": 0.39, "r²SCAN_lattice_constants_A": [3.801, 3.801, 3.801]}, "energy_J_m2": {"r²SCAN": 1.64, "PBEsol": 1.82, "RPBE": 1.48}, "resistance": {"r²SCAN": {"specific_resistance_fOhm_m2": 0.425, "conductance_per_fOhm_m2": 1.168, "perfect_crystal's_ballistic_conductance_per_fOhm_m2": {"lower grain": 2.3, "upper grain": 2.33}, "percent_of_channels_reflected": {"lower grain": 49.3, "upper grain": 49.9}, "percent_that_must_reflect_for_want_of_a_channel_at_the_same_wavevector_of_this_cell": {"lower grain": 2.0, "upper grain": 3.0}, "change_in_the_resistance_on_every_other_k_point_percent": -0.8}, "PBEsol": {"specific_resistance_fOhm_m2": 0.433, "conductance_per_fOhm_m2": 1.153, "perfect_crystal's_ballistic_conductance_per_fOhm_m2": {"lower grain": 2.29, "upper grain": 2.32}, "percent_of_channels_reflected": {"lower grain": 49.7, "upper grain": 50.2}, "percent_that_must_reflect_for_want_of_a_channel_at_the_same_wavevector_of_this_cell": {"lower grain": 2.0, "upper grain": 3.0}, "change_in_the_resistance_on_every_other_k_point_percent": -0.4}, "LAK": {"specific_resistance_fOhm_m2": 0.412, "conductance_per_fOhm_m2": 1.19, "perfect_crystal's_ballistic_conductance_per_fOhm_m2": {"lower grain": 2.32, "upper grain": 2.35}, "percent_of_channels_reflected": {"lower grain": 48.7, "upper grain": 49.5}, "percent_that_must_reflect_for_want_of_a_channel_at_the_same_wavevector_of_this_cell": {"lower grain": 2.0, "upper grain": 3.0}, "change_in_the_resistance_on_every_other_k_point_percent": -0.8}}, "its_range_across_methods_as_percent_of_their_mean": 4.9, "resistivity_that_one_such_boundary_across_a_line_every_10_nm_would_add_uOhm_cm": {"r²SCAN": 4.25, "PBEsol": 4.33, "LAK": 4.12}, "resistance_over_that_of_a_wall_that_scatters_every_electron_at_random": {"r²SCAN": 0.98, "PBEsol": 1.0, "LAK": 0.96}, "copper_by_the_same_methods": {"of": "the same boundary", "specific_resistance_fOhm_m2": {"r²SCAN": 0.175, "PBEsol": 0.175, "LAK": 0.179}, "this_one's_over_that": {"r²SCAN": 2.4, "PBEsol": 2.5, "LAK": 2.3}}, "another_form_of_this_boundary": {"about": "In r²SCAN, the highest form on which one of the searches ended, as the relaxation's mesh ranked them.", "energy_J_m2": 1.65, "specific_resistance_fOhm_m2": 0.419}, "the_boundary": {"about": "In r²SCAN, against the perfect crystal with as many atoms. An atom is disturbed if its dozen or so nearest neighbours lie, as a root mean square, over 0.27 Å from their places on either side.", "repeat's_area_A2": 142.4, "excess_volume_A3_per_A2": 0.33, "disturbed_atoms_per_nm2": 36.5, "thickness_of_their_layer_A": 6.3, "change_in_pairs_within_3.24_A_per_nm2": {"Rh–Rh": -21.1}, "shortest_distances_A": {"Rh–Rh": {"here": 2.38, "in_the_bulk": 2.69}}, "roomiest_hole's_distance_to_its_atoms_A": {"here": 2.19, "in_the_bulk": 1.9}}, "structure": {"repeat_in_the_plane_A": [[6.5829, 0.0, 0.0], [-2.1943, 21.6389, 0.0]], "lower_crystal": {"fills_the_heights_below_A": -0.048, "vectors_A": [[6.5829, 0.0, 0.0], [-2.1943, 21.6389, 0.0], [-2.1942, -9.474, 0.0966]], "atoms_A": [["Rh", 0.0, 0.0, 0.0]]}, "atoms_between_A": [["Rh", 0.0, 0.0, 0.0], ["Rh", 2.179, 12.166, 0.089], ["Rh", 0.021, 2.685, 0.212], ["Rh", 2.167, 14.837, 0.237], ["Rh", 2.166, 17.544, 0.418], ["Rh", 0.026, 5.383, 0.451], ["Rh", 0.018, 8.066, 0.615], ["Rh", 2.182, 20.24, 0.677], ["Rh", 0.001, 10.754, 0.788], ["Rh", 4.401, 1.287, 0.898], ["Rh", -0.027, 13.45, 0.95], ["Rh", -0.034, 16.132, 1.105], ["Rh", 4.421, 3.972, 1.107], ["Rh", 4.416, 6.676, 1.303], ["Rh", -0.018, 18.829, 1.313], ["Rh", 4.396, 9.355, 1.437], ["Rh", 0.004, 21.509, 1.544], ["Rh", 4.377, 12.06, 1.616], ["Rh", 2.217, 2.56, 1.762], ["Rh", 4.357, 14.744, 1.8], ["Rh", 2.231, 5.283, 1.964], ["Rh", 4.366, 17.428, 1.989], ["Rh", 2.214, 7.959, 2.159], ["Rh", 4.389, 20.112, 2.211], ["Rh", 2.19, 10.67, 2.306], ["Rh", 0.022, 1.147, 2.418], ["Rh", 2.166, 13.347, 2.472], ["Rh", 2.166, 16.039, 2.613], ["Rh", 0.029, 3.862, 2.632], ["Rh", 2.181, 18.713, 2.852], ["Rh", 0.044, 6.565, 2.876], ["Rh", 0.012, 9.262, 3.029], ["Rh", 2.219, 21.394, 3.107], ["Rh", -0.02, 11.939, 3.204], ["Rh", 4.421, 2.44, 3.316], ["Rh", -0.043, 14.631, 3.342], ["Rh", -0.052, 17.295, 3.51], ["Rh", 4.436, 5.183, 3.517], ["Rh", 4.429, 7.85, 3.705], ["Rh", 0.0, 19.996, 3.756], ["Rh", 4.385, 10.566, 3.817], ["Rh", 2.232, 0.989, 3.953], ["Rh", 4.34, 13.244, 4.038], ["Rh", 2.217, 3.811, 4.125], ["Rh", 4.357, 15.935, 4.24], ["Rh", 4.341, 18.584, 4.427], ["Rh", 2.248, 9.177, 4.459], ["Rh", 2.244, 6.478, 4.462], ["Rh", -2.16, 21.28, 4.68], ["Rh", 2.15, 11.859, 4.729], ["Rh", 0.071, 2.281, 4.776], ["Rh", 2.146, 14.571, 4.824], ["Rh", 2.119, 17.146, 4.968], ["Rh", 0.076, 5.087, 5.156], ["Rh", 0.037, 7.751, 5.28], ["Rh", 2.142, 19.932, 5.336], ["Rh", -0.11, 13.141, 5.566], ["Rh", 0.075, 10.461, 5.568], ["Rh", 4.513, 0.892, 5.63], ["Rh", 4.541, 3.648, 5.647], ["Rh", -0.012, 18.448, 5.844], ["Rh", -0.024, 15.798, 5.857], ["Rh", 4.416, 6.419, 5.969], ["Rh", 4.427, 9.096, 6.029], ["Rh", 2.426, 2.258, 6.13], ["Rh", 4.349, 11.656, 6.189], ["Rh", -0.055, 21.249, 6.404], ["Rh", 4.231, 14.581, 6.507], ["Rh", 2.351, 4.815, 6.568], ["Rh", 4.356, 19.754, 6.81], ["Rh", 1.86, 8.743, 6.872], ["Rh", 2.009, 13.294, 6.968], ["Rh", 0.137, 3.203, 7.116], ["Rh", 2.398, 18.124, 7.19], ["Rh", 4.725, 17.064, 7.269], ["Rh", 6.137, 0.562, 7.728], ["Rh", 5.926, 5.453, 7.768], ["Rh", 1.905, 15.742, 7.963], ["Rh", 1.937, 20.521, 8.018], ["Rh", 1.88, 11.042, 8.02], ["Rh", -0.388, 9.595, 8.032], ["Rh", -0.241, 14.187, 8.059], ["Rh", 4.023, 3.361, 8.142], ["Rh", 1.71, 6.541, 8.176], ["Rh", 3.967, 7.922, 8.189], ["Rh", -0.221, 18.906, 8.254], ["Rh", 4.118, 12.674, 8.33], ["Rh", 1.803, 1.691, 8.353], ["Rh", 4.101, 15.061, 9.321], ["Rh", -0.313, 16.537, 9.362], ["Rh", 1.786, 4.138, 9.368], ["Rh", 4.087, 19.605, 9.418], ["Rh", 4.087, 1.059, 9.443], ["Rh", 4.054, 10.302, 9.444], ["Rh", -0.295, 11.862, 9.449], ["Rh", 3.988, 5.671, 9.462], ["Rh", -0.379, 7.308, 9.478], ["Rh", -0.279, 21.125, 9.49], ["Rh", 1.822, 8.806, 9.494], ["Rh", 1.893, 13.432, 9.506], ["Rh", 6.203, 2.579, 9.528], ["Rh", 1.862, 18.036, 9.576], ["Rh", -0.372, 4.934, 10.729], ["Rh", -0.323, 14.205, 10.758], ["Rh", 4.087, 17.295, 10.76], ["Rh", 1.89, 15.748, 10.762], ["Rh", 6.278, 0.267, 10.769], ["Rh", 1.902, 20.374, 10.784], ["Rh", -0.354, 9.586, 10.787], ["Rh", 4.033, 3.386, 10.804], ["Rh", 1.869, 11.109, 10.808], ["Rh", 1.819, 6.454, 10.819], ["Rh", 4.018, 8.011, 10.82], ["Rh", -0.325, 18.814, 10.846], ["Rh", 4.076, 12.641, 10.858], ["Rh", 1.879, 1.818, 10.884], ["Rh", 4.067, 14.985, 12.11], ["Rh", 4.07, 19.614, 12.129], ["Rh", 1.834, 4.158, 12.136], ["Rh", -0.314, 16.496, 12.137], ["Rh", -0.365, 7.247, 12.148], ["Rh", 4.03, 5.692, 12.149], ["Rh", 4.05, 10.337, 12.154], ["Rh", 1.867, 13.437, 12.155], ["Rh", 6.235, 2.602, 12.155], ["Rh", 4.065, 1.046, 12.158], ["Rh", -0.328, 11.888, 12.161], ["Rh", 1.836, 8.792, 12.171], ["Rh", -0.316, 21.139, 12.172], ["Rh", 1.886, 18.054, 12.173], ["Rh", -0.352, 4.926, 13.478], ["Rh", 1.876, 15.743, 13.48], ["Rh", 4.075, 17.284, 13.481], ["Rh", -0.332, 14.202, 13.483], ["Rh", 1.852, 11.109, 13.489], ["Rh", 1.838, 6.471, 13.491], ["Rh", 6.258, 0.282, 13.492], ["Rh", 4.039, 8.016, 13.494], ["Rh", 1.877, 20.367, 13.495], ["Rh", -0.346, 9.567, 13.499], ["Rh", 4.052, 3.371, 13.502], ["Rh", -0.319, 18.826, 13.51], ["Rh", 4.051, 12.66, 13.514], ["Rh", 1.856, 1.834, 13.518], ["Rh", 4.043, 5.692, 14.82], ["Rh", -0.323, 16.506, 14.821], ["Rh", 1.856, 4.153, 14.825], ["Rh", 4.057, 14.969, 14.826], ["Rh", 4.045, 10.335, 14.826], ["Rh", 4.065, 1.052, 14.829], ["Rh", 4.069, 19.606, 14.832], ["Rh", -0.347, 7.247, 14.833], ["Rh", -0.322, 21.146, 14.84], ["Rh", 1.848, 8.79, 14.841], ["Rh", 1.858, 13.429, 14.843], ["Rh", -0.34, 11.885, 14.844], ["Rh", 1.875, 18.058, 14.849], ["Rh", 6.253, 2.603, 14.851]], "upper_crystal": {"fills_the_heights_above_A": 15.508, "vectors_A": [[-2.1943, -1.5456, 0.0], [2.1943, -3.0913, 0.0], [0.0, 2.3185, 1.3455]], "atoms_A": [["Rh", 4.055, 24.244, 14.835]]}}, "run_times": ["r²SCAN relaxation of the bulk, in our DFT code (1 atoms): 8 s on 16 vCPUs (AMD EPYC).", "r²SCAN relaxation of the two strained crystals, in our DFT code (1 atoms): 68 s on 16 vCPUs (AMD EPYC).", "search for the boundary's low forms, on the learned potentials NEP89, PET-MAD-XS and PET-MAD, 3 runs: 2,578 to 2,697 s each on 32 vCPUs (AMD EPYC, Intel Xeon).", "r²SCAN relaxation of a form of the boundary, in our DFT code, 5 runs (309 to 339 atoms): 19 to 42 s each on one H100.", "r²SCAN single points of the grains' perfect crystals, in our DFT code (1 atoms): 9 s on one H100.", "r²SCAN single point of the bicrystal, in our DFT code, 2 runs (309 to 315 atoms): 100 to 106 s each on one H100.", "r²SCAN single points of the grains' perfect crystals, in our DFT code (1 atoms): 25 s on 16 vCPUs (AMD EPYC).", "PBEsol relaxation of the bulk, in our DFT code (1 atoms): 6 s on 16 vCPUs (AMD EPYC).", "PBEsol single point of the bicrystal, in our DFT code (315 atoms): 50 s on one H100.", "PBEsol single points of the grains' perfect crystals, in our DFT code (1 atoms): 18 s on 16 vCPUs (AMD EPYC).", "RPBE relaxation of the bulk, in our DFT code (1 atoms): 6 s on 16 vCPUs (AMD EPYC).", "RPBE single point of the bicrystal, in our DFT code (315 atoms): 52 s on one H100.", "RPBE single points of the grains' perfect crystals, in our DFT code (1 atoms): 21 s on 16 vCPUs (AMD EPYC).", "r²SCAN transmission in our DFT code, 2 runs (464 to 467 atoms): 840 to 852 s each on one H100.", "PBEsol transmission in our DFT code (467 atoms): 515 s on one H100.", "LAK transmission in our DFT code (467 atoms): 1,999 s on one H100."]}